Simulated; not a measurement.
{"formula": "PuTiBr6", "space_group": "C2/m", "property": "electric field gradients and quadrupole couplings", "method": {"name": "r²SCAN+U+rVV10 (U = 1.4 eV on Ti)", "program": "dft", "known_error": "In our tests on 74 crystals, none a known magnet or with a U, 83 quadrupole couplings lay typically 10% from the measured ones, but small ones can be far off, and in four salts with nearly degenerate d orbitals Fe's Mössbauer splittings were mostly 1.6 to 3 times too large."}, "notes": ["The gradients are for atoms at rest. Vzz is the tensor's principal value of largest size. A coupling is the size of eQVzz/h, for the isotope's tabulated quadrupole moment Q (Stone, IAEA, INDC(NDS)-0833, 2021). A site's number counts its element's sites in the structure's order.", "Spin–orbit coupling is left out, which can move the gradients at and beside Pu. In our tests it moved some heavy elements' by next to nothing, and Bi's in Bi₂Se₃ by over half.", "The gradients are those of the magnetic state, whose order, uneven filling of the orbitals or slight distortion can give a site a gradient or an asymmetry that the structure's symmetry forbids. Where it makes a site's atoms differ, the largest is given. An NQR line leaves out the hyperfine field of that order, which would split it.", "The remaining notes are on the crystal's structure and ground state.", "A partly filled 5f shell has several states in r²SCAN, and a calculation can end in one that is up to 0.1 eV per atom above the lowest, with another gap and another ranking of the magnetic orders.", "r²SCAN puts the filled 5f levels of plutonium too high and the empty ones too low, so the real gap may be much wider than r²SCAN's, as it was by 1.5 to 2 eV in our tests of three dioxides.", "With spin–orbit coupling a gap in r²SCAN+U+rVV10 is usually too narrow, so it needn't be nearer the real one than the gap without.", "r²SCAN+U+rVV10 can choose the wrong magnetic order, or give one to a crystal that really has none."], "caution": "Some of these results are doubtful; see the notes after them.", "values": {"sites": {"Pu": {"Vzz_1e21_V_per_m2": null}, "Ti": {"Vzz_1e21_V_per_m2": 8.94, "asymmetry": 0.06, "isotope": "49Ti", "quadrupole_coupling_size_MHz": 53.4, "highest_NQR_line_MHz": 11.4}, "Br1": {"Vzz_1e21_V_per_m2": 22.9, "asymmetry": 0.02, "Vzz_axis": "along its bonds to Pu and Ti", "isotope": "79Br", "quadrupole_coupling_size_MHz": 171, "highest_NQR_line_MHz": 85.4}, "Br2": {"Vzz_1e21_V_per_m2": -13.4, "asymmetry": 0.98, "isotope": "79Br", "quadrupole_coupling_size_MHz": 99.9, "highest_NQR_line_MHz": 57.4}}}, "structure": {"cell": {"a": 6.776, "b": 11.543, "c": 6.713, "beta": 107.46}, "sites": [["Pu", "2a", 0, 0, 0], ["Ti", "2d", 0, 0.5, 0.5], ["Br", "4i", 0.255, 0, 0.7269], ["Br", "8j", 0.2207, 0.3383, 0.7366]], "relaxed_in": "r²SCAN+U+rVV10 (U = 1.4 eV on Ti)", "starting_structure": "a calculated one from the Alexandria database"}, "ground_state": {"method": "r²SCAN+U+rVV10", "program": "dft", "energy_above_hull_meV_per_atom": 65, "magnetic_order": "ferromagnetic", "kind_of_order_is_decided_in_this_method": false}, "notes_on_the_results": {"notes": ["In 10²¹ V/m², Vzz comes out as +15.5 (asymmetry 0.40) at Pu. That isn't given as a value, since the f shell may be partly filled, and this calculation can't be relied on for which of its orbitals are filled.", "By Löwdin's projections, Br1's p orbital along the axis of Vzz holds 1.67 electrons, and the two across it 1.85 each on average; Br2's p orbital along the axis of Vzz holds 1.85 electrons, and the two across it 1.74 each on average. These counts move charge from anions to cations, so they compare only between sites with like neighbours, and to about 0.03 electron. In our tests an imbalance of under 0.2 electron followed the gradient poorly.", "Where the asymmetry is near 1, Vzz's sign and axis say little.", "The remaining notes are on the crystal's structure and ground state.", "The ground state's moments on plutonium are the spins alone, without the orbital moments that spin–orbit coupling brings. The real moments on plutonium, and their order, may be quite different, or they may vanish.", "The magnetic order is undecided, since the lowest states are too close to rank with confidence.", "The electrons with a U may settle in several states, and this is the lowest that a search found in this cell."]}, "run_times": {"this_property": ["r²SCAN+U+rVV10 single point with electric field gradients (8 atoms, 180 k-points, spin-polarised): 51 s on 16 vCPUs (Intel Xeon).", "r²SCAN+U+rVV10 single point (8 atoms, 180 k-points, spin-polarised): 49 s on 16 vCPUs (Intel Xeon).", "Together these used 27 vCPU-minutes."]}}